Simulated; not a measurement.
{"formula": "NpBe2Si2", "space_group": "P4/nmm", "property": "Bader charges", "method": {"name": "r²SCAN, with Bader's analysis of the density", "program": "our DFT code", "known_error": "In our tests on over 100 crystals, our DFT code's and VASP's mean charges of an element differed by 0.01 e in the median, and by about 0.3 e at most, in perchlorates, where our DFT code's match a calculation with all the electrons."}, "notes": ["Sites are numbered by element in the order of the structure's list, and are given only where an element's atoms differ by 0.05 e or more.", "A Bader charge is not an oxidation state: in a salt it's usually smaller, and in an alloy it also counts how the atoms share the space.", "Our own script averages the atoms' charges, and gives any maximum of the density on a bond between two like atoms of a non-metal or metalloid to those atoms.", "Electrons between the atoms, as in an electride, count as an atom's unless the density has a maximum there.", "The values leave out spin–orbit coupling.", "The remaining notes are on the crystal's structure and ground state.", "A partly filled 5f shell has several states in r²SCAN, and a calculation can end in one that is up to 0.1 eV per atom above the lowest, with another gap and another ranking of the magnetic orders. In our tests, r²SCAN's volumes for metals with moments on uranium, plutonium or americium ran from 6% too small to 15% too large.", "The ground state's moments on neptunium are the spins alone, without the orbital moments that spin–orbit coupling brings. The real moments on neptunium, and their order, may be quite different, and in many such metals they vanish.", "DFT can miss strong correlation in the 5f bands of neptunium, so the real states at the Fermi level may be quite different.", "r²SCAN can give a metal moments that are too large, or that the real one lacks, and can choose the wrong order."], "caution": "The crystal's structure or ground state is in some doubt; see the notes after the results.", "structure": {"origin_choice": 2, "cell": {"a": 3.928, "c": 9.301}, "sites": [["Np", "2c", 0.25, 0.25, 0.2511], ["Be", "2a", 0.75, 0.25, 0], ["Be", "2c", 0.25, 0.25, 0.6278], ["Si", "2b", 0.75, 0.25, 0.5], ["Si", "2c", 0.25, 0.25, 0.8696]], "relaxed_in": "r²SCAN", "starting_structure": "a calculated one from the Open Quantum Materials Database"}, "values": {"mean_charges_e": {"Np": 1.3, "Be": 1.39, "Si": -2.04}, "charges_of_unlike_sites_e": {"Si1": -1.54, "Si2": -2.53}, "mean_basin_volumes_Å3": {"Np": 19.8, "Be": 3.0, "Si": 23.0}}, "ground_state": {"method": "r²SCAN", "program": "our DFT code", "energy_above_hull_meV_per_atom": 16, "magnetic_order": "ferromagnetic", "kind_of_order_is_decided_in_this_method": false}, "notes_on_the_results": {"notes": ["The remaining notes are on the crystal's structure and ground state.", "The magnetic order is undecided, since an order that lay near or below parallel spins in rougher runs has no final run on this structure.", "A distortion to a lower symmetry strains the crystal by up to 0.3%, which is averaged out in the structure that is given."]}, "run_times": {"this_property": ["Our DFT code, r²SCAN single point with Bader charges (20 atoms, 300 k-points, spin-polarised): 2.2 min on 16 vCPUs (Intel Xeon)."]}}